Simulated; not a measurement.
{"formula": "BaSrPdAl", "space_group": "R3m", "property": "magnetic ground state among collinear orders", "method": {"name": "r²SCAN+rVV10", "program": "dft", "known_error": "On metals with no moment on V to Ni or in an f shell in our tests, it told rightly whether a magnet has a net moment or is an antiferromagnet in 4 of 7, gave moments to 7 of 18 that have no magnetic order, and made weak magnets' moments several times too large. Its competing phases and elements may have used any of our builds. Put on one zero, their energies agreed within 0.13 meV per atom in nine of ten, but about one magnetic run in fifty ended in another state."}, "notes": ["The moments are spins alone, and a site's is that within a sphere whose radius is about 0.4 of its atom's shortest bond."], "caution": "Some of these results are doubtful; see the notes after them.", "values": {"magnetic_order": "ferromagnetic", "kind_of_order_is_decided_in_this_method": false, "net_moment_μB_per_formula_unit": 0.59, "magnetisation_T": 0.048, "site_moments_μB": {"Ba": 0.06, "Pd": 0.06, "Al": 0.04}, "spin_polarisation_at_fermi_level_percent": -30, "list_of_orders": [{"order": "parallel spins", "energy_meV_per_magnetic_atom": 0}, {"order": "no moments", "energy_meV_per_magnetic_atom": 16.0}]}, "structure": {"cell": {"a": 4.41, "c": 25.624}, "sites": [["Ba", "3a", 0, 0, 0], ["Sr", "3a", 0, 0, 0.1744], ["Pd", "3a", 0, 0, 0.7581], ["Al", "3a", 0, 0, 0.4239]], "relaxed_in": "r²SCAN+rVV10", "starting_structure": "a calculated one from the Alexandria database"}, "ground_state": {"method": "r²SCAN+rVV10", "program": "dft", "energy_above_hull_meV_per_atom": 52}, "notes_on_the_results": {"notes": ["By their coarse meshes of k-points, the list's energies can be several meV off.", "The polarisation is averaged over about 0.1 eV, and is negative since it favours the minority spin.", "The magnetic order is undecided, since no order with opposed spins was tried. The values are for parallel spins. DFT often gives a metal weak moments that the real one lacks, so this one's may not be real.", "This is the lowest state found from two collinear starts. The list's distances and energies, per Pd, are from rougher runs with fewer k-points, on the structure relaxed from parallel spins. With the two compared states relaxed and with the full k-points, the best other state lies 17.0 meV per Pd higher. Most of the moment lies outside the spheres of the atoms that count as magnetic, so these energies aren't couplings between those atoms' spins."]}}